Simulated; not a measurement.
{"formula": "HgCd3Cl8", "space_group": "R-3m", "property": "spin–orbit splittings at the band edges", "method": {"name": "r²SCAN with spin–orbit coupling", "program": "dft", "known_error": "In our tests on 11 semiconductors with no atom heavier than tellurium, r²SCAN's split-off energies were typically 5% under the measured ones (in Carrier and Wei, arXiv:cond-mat/0403409), while its gaps are usually too narrow, and its spin splittings have had only one test against measurement (Sakano et al., arXiv:1205.3005)."}, "notes": ["The bands, and so the gap, were made self-consistent with spin–orbit coupling, with no atom moved.", "The crystal has an inversion, which with time reversal keeps every level twofold, so no band's spins are split.", "The remaining notes are on the crystal's structure and ground state.", "The gap of a halide in r²SCAN+rVV10 is typically 25 to 35% too narrow, by our tests."], "values": {"r²SCAN_gap_without_the_coupling_eV": 2.94, "r²SCAN_gap_with_the_coupling_eV": 2.89, "valence_top_at": "Γ", "conduction_bottom_at": "Γ", "valence_spin_splitting_meV": 0, "valence_spin_splitting_coefficient_α_eV_Å": 0, "conduction_spin_splitting_meV": 0, "conduction_spin_splitting_coefficient_α_eV_Å": 0}, "structure": {"cell": {"a": 7.7, "c": 17.432}, "sites": [["Hg", "3a", 0, 0, 0], ["Cd", "9e", 0.5, 0, 0], ["Cl", "6c", 0, 0, 0.2511], ["Cl", "18h", 0.1641, 0.8359, 0.5838]], "relaxed_in": "r²SCAN+rVV10", "starting_structure": "a calculated one from the Alexandria database"}, "ground_state": {"method": "r²SCAN+rVV10", "program": "dft", "energy_above_hull_meV_per_atom": 8, "magnetic_order": "none"}, "notes_on_the_results": {"notes": ["Without the coupling, neither edge is a threefold level that lies clear of the other bands, so no split-off energy is given."]}, "run_times": {"this_property": ["r²SCAN single point, 2 runs (12 atoms): 9 s (50 k-points) and 17 s (5×5×5 k-mesh) on 4 vCPUs (Intel Xeon).", "r²SCAN single point with band energies, 2 runs (12 atoms, 50 k-points): 5 s (bands at 4 k-points) and 10 s (bands at 49 k-points) on 4 vCPUs (AMD EPYC).", "r²SCAN+SOC single point with band energies (12 atoms, 50 k-points, with a search for the band edges over many further k-points): 20 s on 16 vCPUs (Intel Xeon).", "Together these used 8.1 vCPU-minutes."]}}